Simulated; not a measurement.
{"material": "amorphous Si₃N₄", "nominal_atomic_percent": {"N": 57.14, "Si": 42.86}, "how_its_cells_were_made": "The learned potential PET-MAD-S 1.6 cooled 6 melts of about 98 atoms (starting temperature 3700 to 4200 K) at 82 to 93 K/ps, with its pressure corrected to DFT's, to 45% of their starting temperature, and then to 300 K in a few ps. VASP, in r²SCAN+rVV10 without spin, then relaxed each glass's atoms and volume at 0 K. Springs kept the hot anions from pairing. So fast a quench leaves more disorder than a real glass has, and the composition may really crystallise or unmix.", "cell": "Number 1 of 6. One cell's values scatter about the glass's.", "atoms_in_the_cell": {"N": 56, "Si": 42}, "structure": {"method": "A learned potential's quench, last relaxed in r²SCAN+rVV10 by our DFT code.", "cubic_cell_side_angstrom": 10.244, "positions_angstrom": {"N": [[7.91, 8.16, 3.96], [7.05, 0.76, 2.4], [4.37, 7.29, 5.92], [1.38, 8.44, 6.61], [6.43, 10.15, 5.13], [3.72, 4.35, 7.64], [1.71, 4.66, 3.48], [6.72, 8.45, 1.13], [7.31, 2.81, 5.97], [9.96, 4.34, 1.9], [5.14, 1.81, 3.73], [5.5, 5.47, 9.78], [0.67, 7.92, 9.21], [9.85, 3.47, 4.86], [1.08, 3.11, 0.03], [7.47, 5.12, 7.72], [7.74, 0.27, 9.89], [2.79, 0.54, 4.12], [7.14, 0.58, 7.56], [9.22, 9.2, 5.74], [7.06, 7.68, 6.57], [3.0, 1.32, 1.39], [2.54, 9.5, 8.95], [4.72, 1.75, 6.39], [9.12, 8.81, 1.39], [1.22, 6.53, 1.54], [0.12, 9.83, 3.43], [2.07, 9.11, 1.84], [4.02, 7.64, 0.59], [3.56, 2.38, 9.11], [0.82, 2.03, 2.8], [9.61, 6.56, 7.03], [6.06, 2.98, 8.53], [1.94, 5.72, 6.02], [10.07, 0.12, 8.18], [7.59, 4.3, 0.2], [8.23, 6.99, 9.59], [5.36, 8.76, 8.43], [7.76, 5.49, 4.93], [0.28, 7.09, 4.32], [8.03, 6.19, 2.11], [4.99, 0.26, 10.04], [1.12, 3.29, 7.7], [8.81, 2.65, 8.43], [3.0, 7.01, 3.29], [4.72, 9.45, 2.7], [2.66, 4.98, 10.13], [4.2, 5.04, 5.01], [5.4, 2.76, 1.06], [10.22, 5.17, 9.44], [2.45, 2.9, 5.3], [0.47, 0.44, 0.54], [0.65, 1.05, 5.75], [7.49, 3.54, 3.01], [5.64, 6.85, 3.21], [3.34, 6.88, 8.23]], "Si": [[8.01, 6.2, 6.5], [8.59, 0.94, 8.54], [9.77, 6.69, 8.8], [7.69, 9.9, 1.24], [5.45, 7.91, 6.99], [3.9, 6.08, 9.69], [5.32, 8.01, 1.95], [0.89, 2.72, 6.09], [4.53, 2.85, 7.75], [0.39, 3.6, 3.28], [6.0, 3.76, 10.1], [3.76, 1.8, 4.9], [6.4, 1.3, 6.17], [2.51, 3.72, 8.87], [8.1, 3.76, 4.71], [0.26, 9.85, 6.6], [0.72, 6.91, 5.99], [4.07, 9.14, 9.56], [0.83, 9.7, 9.41], [7.58, 8.92, 5.49], [4.34, 6.57, 4.28], [7.21, 5.65, 9.36], [0.38, 9.5, 1.78], [8.29, 4.53, 1.75], [10.21, 3.5, 8.93], [1.38, 6.3, 3.26], [5.86, 0.21, 3.53], [4.21, 1.7, 0.29], [3.55, 5.83, 6.72], [2.61, 4.53, 4.9], [2.6, 7.54, 1.69], [8.14, 7.48, 1.0], [6.32, 10.17, 8.96], [2.07, 8.04, 8.14], [6.29, 2.38, 2.52], [1.08, 0.85, 4.08], [1.35, 1.82, 1.14], [7.33, 6.59, 3.61], [0.98, 4.98, 0.64], [3.2, 0.0, 2.53], [9.58, 8.53, 4.18], [7.46, 3.4, 7.62]]}}, "density": {"method": "The volume that VASP's r²SCAN+rVV10 gave after the learned potential's quench.", "known_error": "It was 4% from the measured density (root mean square) in 45 oxide glasses and dense films.", "g_per_cm3": 3.03}, "thermal_conductivity": {"method": "Calculated by the harmonic theory of Allen and Feldman, in r²SCAN+rVV10 without spin, by our plane-wave PAW DFT code. That relaxed the cell's atoms again at its volume, to 0.003 eV/Å, and found its force constants by perturbation theory, at 500 eV and Γ. They were interpolated to 4×4×4 wavevectors, with the long-ranged forces of the Born charges. A mode's diffusivity sums its couplings to the others by the heat flux, and we gave that sum's delta function a Gaussian's standard deviation of 1.9 meV, which is four spacings of the lower half of the modes. The modes have Bose–Einstein statistics, and the structure is frozen at every temperature. Anharmonicity, the long free paths of sound waves, any electrons' heat and a film's interfaces are left out.", "known_error": "It usually reads low, and it failed its check on films. For about 55 bulk oxide glasses at room temperature, it gave a median 0.8 of the measured value, and 0.65 to 1.1 for eight in ten. About a quarter of those were measured as diffusivities, which we multiplied by our own heat capacities. For 19 oxide and nitride films the median was 0.8 too, but that range was 0.5 to 1.6, and it predicted the changes between one laboratory's films no better than assuming none. In–Zn and In–Ga–Zn oxides read 0.45 to 0.75, and no oxide of Hf or Zr could be checked. Other temperatures are nearly unchecked, and the cold values can be much lower still, as Si₃N₄'s was at 100 K.", "cautions": ["Some of these results are doubtful; see the notes after them."], "at_300_k_w_per_m_k": 1.54, "along_x_y_and_z_at_300_k_w_per_m_k": [1.53, 1.46, 1.62], "by_temperature_w_per_m_k": {"100 K": 0.525, "150 K": 0.882, "200 K": 1.16, "250 K": 1.38, "300 K": 1.54, "400 K": 1.76, "500 K": 1.89, "600 K": 1.97}, "notes_on_the_results": {"cautions": ["In this cell, halving or doubling the Gaussian changes the value at 100 K by 21%."]}}, "dielectric_response": {"method": "Perturbation theory in r²SCAN+rVV10 by our DFT code, on a shifted 2×2×2 mesh, with the ions' part from the harmonic modes at Γ. One soft mode can dominate that part in a cell.", "known_error": "These weren't themselves checked against measurements. In 356 oxide cells both constants were a median 2% above those of a method in VASP, whose static constant erred by about 25% against measured oxides. That one was 1.6 to 1.8 times too high for five of nine films with much La or Zr, and only 0.4 to 0.6 of the four highest measured constants, those of Nb₂O₅, SrTa₂O₆, LaLuO₃ and a bismuth borate.", "electronic_dielectric_constant": 4.11, "static_dielectric_constant": 8.32, "mean_born_charges_e": {"N": -2.48, "Si": 3.31}}, "run_times": ["r²SCAN+rVV10 relaxation, perturbation theory with a field and Allen–Feldman sums in our DFT code (98 atoms): 328 s on 16 vCPUs (AMD EPYC)."]}